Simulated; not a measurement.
{"material": "amorphous Si oxynitride with 14% N", "nominal_atomic_percent": {"N": 9.12, "O": 56.03, "Si": 34.85}, "how_its_cells_were_made": "The learned potential PET-MAD-S 1.6 cooled 6 melts of about 100 atoms (starting temperature 4000 to 4500 K) at 88 to 99 K/ps, with its pressure corrected to DFT's, to 45% of their starting temperature, and then to 300 K in a few ps. VASP, in r²SCAN+rVV10 without spin, then relaxed each glass's atoms and volume at 0 K. Springs kept the hot anions from pairing. So fast a quench leaves more disorder than a real glass has, and the composition may really crystallise or unmix.", "cell": "Number 4 of 6. One cell's values scatter about the glass's.", "atoms_in_the_cell": {"N": 8, "O": 54, "Si": 33}, "structure": {"method": "A learned potential's quench, last relaxed in r²SCAN+rVV10 by our DFT code.", "cubic_cell_side_angstrom": 11.176, "positions_angstrom": {"N": [[6.48, 0.07, 4.98], [9.63, 7.5, 2.75], [2.52, 0.79, 10.68], [6.33, 5.51, 9.01], [0.59, 4.55, 5.43], [3.89, 10.39, 5.71], [8.18, 0.81, 10.96], [0.55, 3.1, 3.25]], "O": [[8.63, 9.06, 7.53], [2.49, 10.34, 8.35], [3.77, 1.33, 8.31], [4.57, 10.5, 9.92], [5.12, 5.16, 2.04], [3.49, 8.24, 7.17], [9.72, 5.02, 3.46], [5.23, 9.58, 3.37], [2.69, 9.32, 3.42], [7.36, 2.88, 1.39], [1.57, 9.82, 5.85], [9.03, 3.37, 10.64], [10.64, 0.75, 3.49], [6.21, 6.82, 0.26], [7.55, 6.78, 6.93], [7.05, 4.41, 6.41], [0.26, 3.67, 0.6], [6.85, 7.04, 2.81], [0.64, 5.67, 2.22], [4.77, 3.68, 8.24], [4.35, 7.62, 2.02], [5.53, 8.1, 9.17], [9.38, 3.32, 5.14], [9.57, 5.55, 0.83], [7.73, 9.57, 3.04], [2.36, 6.24, 6.2], [10.91, 0.64, 10.76], [10.68, 5.1, 9.7], [9.64, 9.73, 10.03], [6.58, 2.56, 3.96], [5.63, 10.38, 7.59], [2.81, 3.11, 6.54], [0.63, 3.54, 7.88], [0.17, 7.25, 5.05], [6.59, 2.89, 10.03], [7.18, 9.99, 9.55], [8.76, 8.15, 4.92], [4.82, 2.61, 1.9], [4.53, 4.24, 10.86], [5.1, 2.07, 6.14], [10.99, 9.5, 3.67], [7.7, 2.0, 6.42], [8.07, 7.56, 9.68], [5.0, 6.08, 6.64], [6.4, 0.56, 2.31], [11.1, 6.11, 7.41], [6.42, 8.8, 5.8], [9.71, 10.37, 1.41], [4.1, 7.47, 4.64], [2.69, 4.07, 1.64], [0.6, 1.94, 5.65], [9.27, 4.07, 7.65], [2.08, 0.66, 3.99], [1.04, 10.89, 1.66]], "Si": [[4.11, 2.53, 7.32], [10.82, 10.65, 2.51], [6.49, 10.58, 3.39], [6.54, 6.99, 9.85], [6.43, 5.64, 7.27], [8.06, 8.01, 3.18], [1.22, 3.25, 6.4], [3.3, 0.2, 9.37], [5.68, 9.73, 9.08], [10.37, 8.12, 4.17], [1.17, 0.37, 0.18], [6.31, 2.18, 2.39], [3.78, 7.01, 6.16], [4.07, 8.47, 3.36], [7.8, 2.37, 11.03], [2.54, 10.41, 4.63], [8.45, 9.07, 9.19], [10.68, 4.7, 8.15], [0.74, 1.59, 4.06], [7.82, 8.25, 6.38], [10.19, 5.97, 2.24], [10.6, 3.98, 4.32], [9.46, 11.04, 11.07], [10.17, 4.38, 11.03], [1.11, 4.1, 1.93], [5.57, 4.05, 9.6], [5.57, 10.22, 6.0], [0.78, 6.1, 6.03], [4.27, 3.99, 1.27], [6.48, 1.73, 5.37], [8.39, 3.47, 6.43], [2.83, 9.71, 6.92], [5.63, 6.65, 1.74]]}}, "density": {"method": "The volume that VASP's r²SCAN+rVV10 gave after the learned potential's quench.", "known_error": "It was 4% from the measured density (root mean square) in 45 oxide glasses and dense films.", "g_per_cm3": 2.26}, "thermal_conductivity": {"method": "Calculated by the harmonic theory of Allen and Feldman, in r²SCAN+rVV10 without spin, by our plane-wave PAW DFT code. That relaxed the cell's atoms again at its volume, to 0.003 eV/Å, and found its force constants by perturbation theory, at 500 eV and Γ. They were interpolated to 4×4×4 wavevectors, with the long-ranged forces of the Born charges. A mode's diffusivity sums its couplings to the others by the heat flux, and we gave that sum's delta function a Gaussian's standard deviation of 1.6 meV, which is four spacings of the lower half of the modes. The modes have Bose–Einstein statistics, and the structure is frozen at every temperature. Anharmonicity, the long free paths of sound waves, any electrons' heat and a film's interfaces are left out.", "known_error": "It usually reads low, and it failed its check on films. For about 55 bulk oxide glasses at room temperature, it gave a median 0.8 of the measured value, and 0.65 to 1.1 for eight in ten. About a quarter of those were measured as diffusivities, which we multiplied by our own heat capacities. For 19 oxide and nitride films the median was 0.8 too, but that range was 0.5 to 1.6, and it predicted the changes between one laboratory's films no better than assuming none. In–Zn and In–Ga–Zn oxides read 0.45 to 0.75, and no oxide of Hf or Zr could be checked. Other temperatures are nearly unchecked, and the cold values can be much lower still, as Si₃N₄'s was at 100 K.", "at_300_k_w_per_m_k": 0.919, "along_x_y_and_z_at_300_k_w_per_m_k": [0.903, 0.88, 0.976], "by_temperature_w_per_m_k": {"100 K": 0.427, "150 K": 0.614, "200 K": 0.747, "250 K": 0.845, "300 K": 0.919, "400 K": 1.02, "500 K": 1.09, "600 K": 1.13}}, "dielectric_response": {"method": "Perturbation theory in r²SCAN+rVV10 by our DFT code, on a shifted 2×2×2 mesh, with the ions' part from the harmonic modes at Γ. One soft mode can dominate that part in a cell.", "known_error": "These weren't themselves checked against measurements. In 356 oxide cells both constants were a median 2% above those of a method in VASP, whose static constant erred by about 25% against measured oxides. That one was 1.6 to 1.8 times too high for five of nine films with much La or Zr, and only 0.4 to 0.6 of the four highest measured constants, those of Nb₂O₅, SrTa₂O₆, LaLuO₃ and a bismuth borate.", "electronic_dielectric_constant": 2.3, "static_dielectric_constant": 4.16, "mean_born_charges_e": {"N": -1.92, "O": -1.66, "Si": 3.18}}, "run_times": ["r²SCAN+rVV10 relaxation, perturbation theory with a field and Allen–Feldman sums in our DFT code (95 atoms): 435 s on 16 vCPUs (AMD EPYC)."]}